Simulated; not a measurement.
{"formula": "Sr2NiPt4Sb3", "space_group": "P-4m2", "property": "plasma frequency and Fermi velocity", "method": {"name": "r²SCAN", "program": "The DFT code and BoltzTraP2 26.3.1", "known_error": "In our tests on 28 metals, its plasma frequencies missed the measured ones by 13% in the median and were mostly too high, most of all in the magnets Fe and FeSn, at 1.7 and 2.6 times the measured."}, "notes": ["BoltzTraP2 interpolated the bands from 1100 irreducible k-points. The sums over the Fermi surface are at 300 K, without spin–orbit coupling. The plasma frequency is Drude's, unscreened. All electrons are taken to have one mean free path λ, which isn't calculated. Correlations that make electrons heavier are left out.", "These are the figures of the magnetic order that is given, and can change much with that order.", "The remaining notes are on the crystal's structure and ground state.", "r²SCAN can give a metal moments that are too large, or that the real one lacks, and can choose the wrong order."], "caution": "The crystal's structure or ground state is in some doubt; see the notes after the results.", "values": {"plasma_frequency_eV": 3.69, "rms_fermi_velocity_1e5_m_per_s": 4.67, "resistivity_times_mean_free_path_1e-16_ohm_m2": 19.2, "lowest_plasma_frequency_eV": 2.4, "highest_plasma_frequency_eV": 4.18, "resistivity_times_mean_free_path_along_best_axis_1e-16_ohm_m2": 15.2, "resistivity_times_mean_free_path_along_worst_axis_1e-16_ohm_m2": 40.3, "spin_polarisation_of_current_percent": 26}, "structure": {"cell": {"a": 4.593, "c": 10.422}, "sites": [["Sr", "2g", 0, 0.5, 0.245], ["Ni", "1a", 0, 0, 0], ["Pt", "1c", 0.5, 0.5, 0.5], ["Pt", "1d", 0, 0, 0.5], ["Pt", "2g", 0, 0.5, 0.883], ["Sb", "1b", 0.5, 0.5, 0], ["Sb", "2g", 0, 0.5, 0.6321]], "relaxed_in": "r²SCAN", "starting_structure": "a calculated one from the Alexandria database"}, "ground_state": {"method": "r²SCAN", "program": "dft", "energy_above_hull_meV_per_atom": 37, "magnetic_order": "ferromagnetic", "kind_of_order_is_decided_in_this_method": false}, "notes_on_the_results": {"notes": ["The plasma frequency is 4.18 eV in the ab plane and 2.40 along c, with a root mean square of 3.69.", "The resistivity times λ is 15.2 × 10⁻¹⁶ Ω m² in the ab plane and 40.3 along c, with a harmonic mean of 19.2.", "The mean plasma frequency is 2.93 eV for the majority spin and 2.24 eV for the minority spin, which add in squares. In these sums the two spins have 0.19 and 0.33 states per eV and atom, with root-mean-square velocities of 6.16 and 3.55 × 10⁵ m/s. With one relaxation time, the current's spin polarisation is 26%, in favour of the majority spin.", "The remaining notes are on the crystal's structure and ground state.", "The magnetic order is undecided, since the lowest states are too close to rank with confidence.", "A distortion to a lower symmetry shifts atoms by up to 0.04 Å, which is averaged out in the structure that is given."]}, "run_times": {"this_property": ["r²SCAN single point with band energies, 8 runs (10 atoms, 384 k-points, spin-polarised): from 54 s (bands at 72 k-points) to 1.8 min (bands at 320 k-points) on 16 vCPUs (AMD EPYC), summing to 12 min.", "BoltzTraP2, band interpolation and Boltzmann transport, 4 runs (10 atoms): from 5 s (14 bands, 72 irreducible k-points) to 11 s (14 bands, 1,100 irreducible k-points) on 4 vCPUs (Intel Xeon), summing to 28 s.", "Together these used 3.2 vCPU-hours."]}}